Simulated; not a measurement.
{"material": "amorphous SiO₂/largely crystalline HfO₂ with an oxide layer of 75% Ta and 25% P", "family": "dipole layers between amorphous silica and largely crystalline hafnia", "design": {"dopant": "Ta", "codopant": "P", "share": 25}, "added_cations_1e14_per_cm2": {"P": 1.81, "Ta": 5.44}, "method": "Learned potentials made this structure. NEP89 quenched the two films, and PET-MAD relaxed them, and then, with every mass set to 25 u, melted the middle of the stack at 5000 K, held it at 3200 K for 4.5 ps, cooled it to 1400 K in 9 ps and then to 100 K, and relaxed it. r²SCAN at 500 eV (PAW, Γ point, dipole correction) then relaxed it for up to 12 steps, towards 0.12 eV/Å. Atoms tagged 0 stayed where the potentials put them, and those tagged 2 moved as one body. The undoped stacks' and crystalline oxides' values were calculated beforehand in the DFT code, with the same PAW files. A threshold shift is the vacuum step of a blank, which is the same stack with a layer of HfO₂, less this stack's. In trials with P alone, no chain of bonds joined the silica to the hafnia in 3 of 16 cells. The shift of such a cell is that of two separate faces with the oxide between them, and not of a bonded gate stack.", "check_against_measurements": "This method missed its check: for six elements, differences between mean shifts were 0.32 V off, where 0.25 was allowed and predicting no change gives 0.44. That supports a large change's direction, and not its size. The other quantities are unchecked.", "limits": "There is no silicon channel, gate metal or fixed charge, and the layer was put at the interface by hand. The potentials have no explicit long-range electrostatics. PET-MAD's energies favour large dipoles more than r²SCAN's do, so it probably exaggerates differences between layers. The slab's free faces can set its gap. The melt's height is fixed by an assumed volume for each oxide, which the added thickness mostly repeats.", "note": "This is one small glass. Its step scatters from glass to glass by 0.6 to 1.2 V, depending on the layer, so only the mean of many is a prediction. A state's shares are as the DFT code divides it among the atoms, and another division would give other shares.", "zero_of_the_shifts": "The blank only adds HfO₂ to HfO₂, which should shift nothing, yet its vacuum step lies 0.26 ± 0.05 V from that of the stack with no layer, for an unknown cause. So the zero of these shifts is unsure by about that much, and those from the blank were mostly more negative than the measured ones. This layer's mean shift is negative from the blank and positive from the stack with no layer, so the calculation doesn't show which way it moves a threshold.", "threshold_shift_of_all_cells_V": {"mean": -0.209, "standard_error": 0.077, "cells": 125, "mean_from_the_stack_with_no_layer": 0.042}, "r2SCAN": {"vacuum_step_hafnia_less_silica_eV": -1.805, "slab_gap_eV": 3.818, "highest_filled_state_shares": {"Si": 0.01, "O": 0.94, "Hf": 0.01, "P": 0.0, "Ta": 0.04}, "lowest_empty_state_shares": {"Si": 0.0, "O": 0.32, "Hf": 0.06, "P": 0.0, "Ta": 0.61}, "threshold_shift_V": 0.205, "largest_force_left_eV_per_angstrom": 0.111, "dopants": {"P": {"effective_coordination_number": 3.89, "oxygen_bond_angstrom": 1.544, "share_of_its_oxygens_on_Si": 0.12, "share_of_its_oxygens_on_Hf": 0.5}, "Ta": {"effective_coordination_number": 4.73, "oxygen_bond_angstrom": 1.913, "share_of_its_oxygens_on_Si": 0.36, "share_of_its_oxygens_on_Hf": 0.44}}, "Si_O_Si_bridges": 43, "oxygens_on_one_Si": 10, "O_O_bonds": 0}, "structure_from_the_learned_potentials": {"cell_angstrom": [10.5, 10.5, 30.0], "elements": "Si Si Si Si O Si O O O O O O O O Si O Si O O O O Si Si O Si O Si Si O Si O Si O O Si O O Si Si O Si O O O Si O Si O O O O O O O O Si O O O Si O O O O O O Si O O O Si O O O O Hf Hf Hf O O Hf O Hf O Hf O O Hf O O Hf Hf O O Hf Hf O O Hf Hf O O O O Hf O O Hf O Hf O O Hf O O O O O O O Hf O O O O Hf Hf O O O O O Hf Hf O O O O O O O O Hf Hf P O O O O Ta O O O O O O O O O Ta O P O Ta Ta O O O Ta O O Ta", "tags": "1011010101001010100110011001000000101001000111001101111100101101010111101222222221111221111221211111112211122121212122121112112122111222121222221111111111111111111111111111", "positions_angstrom": [[5.197, 9.862, 11.832], [0.029, 0.477, 6.358], [3.931, 1.934, 11.875], [1.362, 1.227, 10.07], [0.359, 4.674, 5.718], [9.212, 2.524, 11.212], [9.82, 3.483, 7.741], [8.307, 1.232, 11.506], [0.684, 6.24, 7.928], [6.768, 9.675, 11.817], [0.181, 1.954, 5.706], [3.672, 9.9, 8.01], [0.07, 7.573, 10.096], [10.15, 7.222, 5.73], [4.384, 3.928, 9.657], [7.643, 7.976, 5.807], [10.32, 6.148, 9.301], [6.54, 6.491, 7.606], [8.519, 3.264, 5.438], [4.655, 10.175, 10.345], [1.218, 8.729, 12.296], [5.299, 6.483, 8.617], [2.772, 0.63, 7.408], [2.273, 6.622, 11.18], [8.169, 10.156, 11.288], [7.267, 3.893, 7.66], [9.726, 9.904, 8.879], [1.848, 5.081, 11.094], [4.418, 3.445, 8.109], [9.18, 8.419, 6.234], [9.658, 9.838, 5.558], [4.358, 3.107, 6.539], [4.987, 6.878, 5.527], [2.139, 1.494, 8.636], [9.25, 2.221, 14.127], [1.559, 10.446, 6.566], [4.681, 8.437, 12.355], [0.732, 6.16, 6.298], [6.57, 6.749, 6.017], [5.076, 7.927, 9.284], [3.713, 6.039, 6.19], [9.44, 8.628, 7.853], [3.912, 6.239, 7.794], [4.776, 2.737, 10.714], [3.972, 9.108, 9.367], [1.868, 4.585, 12.631], [8.556, 4.02, 8.615], [9.779, 0.637, 7.802], [4.705, 0.701, 12.593], [0.711, 4.964, 17.369], [2.232, 6.563, 5.797], [0.189, 2.223, 10.597], [5.355, 5.256, 9.702], [9.253, 9.338, 12.111], [8.405, 3.332, 10.066], [1.474, 7.983, 10.888], [7.074, 5.351, 5.367], [8.817, 5.601, 8.938], [9.269, 3.12, 12.757], [9.993, 3.36, 6.129], [0.404, 5.026, 10.345], [2.502, 1.382, 11.25], [3.708, 4.437, 5.842], [0.51, 10.298, 9.854], [3.584, 1.677, 6.45], [3.876, 2.946, 13.19], [7.146, 3.866, 6.035], [2.876, 4.292, 10.126], [2.518, 8.714, 9.906], [8.363, 9.887, 9.716], [4.826, 7.45, 13.635], [5.812, 2.971, 5.805], [1.785, 9.436, 17.645], [0.719, 6.515, 24.58], [7.723, 6.515, 24.573], [4.222, 10.396, 23.103], [5.972, 2.561, 24.203], [7.722, 10.398, 23.104], [5.972, 4.031, 22.81], [9.474, 6.56, 22.618], [9.471, 2.56, 24.21], [4.044, 2.874, 20.804], [4.051, 9.272, 18.594], [5.707, 0.171, 18.711], [0.697, 9.125, 19.265], [5.973, 6.559, 22.617], [9.473, 4.032, 22.819], [4.282, 4.254, 19.396], [3.864, 8.174, 14.696], [4.241, 5.725, 20.976], [7.453, 9.528, 18.881], [7.722, 5.146, 23.1], [7.718, 3.708, 24.63], [7.403, 8.451, 17.186], [0.722, 5.148, 23.106], [7.496, 4.0, 18.958], [0.985, 2.698, 20.399], [7.092, 9.861, 14.798], [2.855, 5.833, 16.837], [2.539, 1.55, 20.604], [2.829, 5.664, 18.896], [5.808, 2.843, 19.056], [2.469, 1.312, 22.62], [2.471, 9.284, 22.819], [9.975, 1.597, 19.804], [9.467, 10.157, 19.001], [1.662, 7.148, 15.938], [0.72, 10.398, 23.106], [5.974, 1.308, 22.62], [6.21, 6.75, 20.507], [2.468, 6.563, 22.622], [9.173, 5.235, 18.73], [4.222, 5.147, 23.102], [7.688, 3.353, 17.066], [4.224, 6.513, 24.576], [3.995, 10.237, 16.601], [9.471, 9.283, 22.814], [4.223, 3.706, 24.628], [4.224, 0.163, 21.002], [5.973, 9.281, 22.813], [5.826, 1.282, 20.464], [7.378, 0.052, 20.797], [7.754, 5.328, 20.935], [0.721, 1.266, 24.581], [0.728, 5.378, 20.972], [9.538, 6.474, 20.495], [2.472, 2.56, 24.206], [0.168, 2.205, 17.953], [7.72, 8.957, 24.631], [0.719, 8.958, 24.631], [8.286, 2.589, 20.05], [5.577, 8.308, 19.506], [2.279, 6.649, 20.576], [2.471, 7.811, 24.207], [4.222, 8.955, 24.63], [0.722, 3.708, 24.633], [0.482, 7.872, 20.821], [7.722, 1.266, 24.58], [0.909, 0.142, 20.673], [4.221, 1.264, 24.575], [2.472, 4.033, 22.817], [9.471, 1.312, 22.624], [5.972, 7.809, 24.203], [9.471, 7.81, 24.204], [9.998, 5.954, 17.568], [4.231, 5.209, 15.547], [3.773, 7.683, 17.333], [5.957, 5.411, 19.002], [3.356, 3.461, 17.716], [2.569, 8.791, 15.929], [7.804, 2.124, 14.92], [3.231, 0.954, 18.743], [0.016, 7.141, 18.463], [8.001, 7.796, 20.059], [9.453, 8.359, 14.657], [6.309, 7.257, 14.296], [1.965, 4.396, 15.337], [2.409, 1.817, 16.059], [9.888, 0.77, 13.832], [1.033, 3.069, 16.532], [7.809, 0.845, 17.194], [7.281, 2.001, 16.41], [9.183, 6.254, 16.39], [10.466, 9.474, 13.577], [3.32, 4.573, 13.943], [1.464, 9.782, 14.767], [4.231, 6.015, 13.109], [2.71, 8.485, 19.881], [3.983, 1.584, 17.104], [5.706, 2.021, 16.288], [10.238, 2.888, 15.241], [7.598, 8.297, 15.31]]}, "structure_after_r2SCAN": {"cell_angstrom": [10.5, 10.5, 30.0], "elements": "Si Si Si Si O Si O O O O O O O O Si O Si O O O O Si Si O Si O Si Si O Si O Si O O Si O O Si Si O Si O O O Si O Si O O O O O O O O Si O O O Si O O O O O O Si O O O Si O O O O Hf Hf Hf O O Hf O Hf O Hf O O Hf O O Hf Hf O O Hf Hf O O Hf Hf O O O O Hf O O Hf O Hf O O Hf O O O O O O O Hf O O O O Hf Hf O O O O O Hf Hf O O O O O O O O Hf Hf P O O O O Ta O O O O O O O O O Ta O P O Ta Ta O O O Ta O O Ta", "tags": "1011010101001010100110011001000000101001000111001101111100101101010111101222222221111221111221211111112211122121212122121112112122111222121222221111111111111111111111111111", "positions_angstrom": [[5.246, 9.82, 11.814], [0.029, 0.477, 6.358], [3.96, 1.862, 11.825], [1.37, 1.206, 10.061], [0.359, 4.674, 5.718], [9.235, 2.511, 11.201], [9.82, 3.483, 7.741], [8.344, 1.209, 11.49], [0.684, 6.24, 7.928], [6.817, 9.659, 11.853], [0.181, 1.954, 5.706], [3.672, 9.9, 8.01], [0.108, 7.559, 10.08], [10.15, 7.222, 5.73], [4.404, 3.898, 9.655], [7.643, 7.976, 5.807], [10.323, 6.14, 9.293], [6.54, 6.491, 7.606], [8.519, 3.264, 5.438], [4.759, 10.182, 10.314], [1.254, 8.601, 12.306], [5.299, 6.483, 8.617], [2.772, 0.63, 7.408], [2.346, 6.574, 11.036], [8.198, 10.135, 11.27], [7.267, 3.893, 7.66], [9.726, 9.904, 8.879], [1.86, 5.049, 11.033], [4.418, 3.445, 8.109], [9.18, 8.419, 6.234], [9.658, 9.838, 5.558], [4.358, 3.107, 6.539], [4.987, 6.878, 5.527], [2.139, 1.494, 8.636], [9.277, 2.138, 14.07], [1.559, 10.446, 6.566], [4.73, 8.373, 12.274], [0.732, 6.16, 6.298], [6.57, 6.749, 6.017], [5.085, 7.928, 9.275], [3.713, 6.039, 6.19], [9.44, 8.628, 7.853], [3.912, 6.239, 7.794], [4.815, 2.68, 10.68], [4.007, 9.127, 9.369], [1.836, 4.595, 12.583], [8.556, 4.02, 8.615], [9.779, 0.637, 7.802], [4.712, 0.636, 12.585], [0.643, 4.82, 17.23], [2.232, 6.563, 5.797], [0.217, 2.216, 10.599], [5.348, 5.248, 9.704], [9.301, 9.279, 12.03], [8.418, 3.32, 10.063], [1.522, 7.943, 10.86], [7.074, 5.351, 5.367], [8.817, 5.601, 8.938], [9.294, 3.097, 12.744], [9.993, 3.36, 6.129], [0.407, 5.0, 10.312], [2.526, 1.312, 11.226], [3.708, 4.437, 5.842], [0.507, 10.289, 9.849], [3.584, 1.677, 6.45], [3.866, 2.887, 13.119], [7.146, 3.866, 6.035], [2.882, 4.199, 10.124], [2.564, 8.783, 9.968], [8.348, 9.887, 9.691], [4.856, 7.348, 13.529], [5.812, 2.971, 5.805], [1.758, 9.267, 17.539], [0.649, 6.289, 24.428], [7.652, 6.289, 24.421], [4.152, 10.17, 22.95], [5.901, 2.335, 24.051], [7.652, 10.172, 22.952], [5.902, 3.805, 22.658], [9.404, 6.334, 22.465], [9.401, 2.334, 24.057], [3.973, 2.669, 20.668], [3.989, 9.117, 18.52], [5.685, -0.026, 18.591], [0.63, 8.921, 19.12], [5.903, 6.333, 22.465], [9.402, 3.805, 22.666], [4.205, 4.058, 19.264], [3.883, 8.063, 14.592], [4.173, 5.497, 20.837], [7.411, 9.313, 18.78], [7.652, 4.92, 22.948], [7.648, 3.482, 24.478], [7.377, 8.246, 17.097], [0.652, 4.922, 22.953], [7.421, 3.809, 18.819], [0.894, 2.484, 20.343], [7.105, 9.695, 14.758], [2.812, 5.722, 16.719], [2.467, 1.35, 20.459], [2.771, 5.483, 18.767], [5.728, 2.651, 18.904], [2.398, 1.086, 22.468], [2.4, 9.058, 22.667], [9.902, 1.389, 19.692], [9.407, 9.964, 18.876], [1.651, 7.015, 15.767], [0.65, 10.172, 22.953], [5.903, 1.082, 22.468], [6.136, 6.538, 20.359], [2.398, 6.336, 22.47], [9.071, 5.07, 18.546], [4.152, 4.921, 22.949], [7.625, 3.208, 16.926], [4.153, 6.287, 24.423], [3.983, 10.068, 16.499], [9.401, 9.057, 22.662], [4.152, 3.48, 24.476], [4.164, -0.06, 20.84], [5.902, 9.054, 22.661], [5.77, 1.08, 20.316], [7.329, -0.145, 20.684], [7.684, 5.103, 20.777], [0.651, 1.04, 24.428], [0.651, 5.167, 20.812], [9.468, 6.263, 20.341], [2.401, 2.334, 24.053], [0.185, 2.025, 17.879], [7.65, 8.731, 24.478], [0.648, 8.732, 24.479], [8.208, 2.383, 19.891], [5.503, 8.118, 19.415], [2.198, 6.449, 20.437], [2.4, 7.584, 24.055], [4.152, 8.729, 24.477], [0.652, 3.482, 24.481], [0.402, 7.662, 20.672], [7.652, 1.039, 24.427], [0.856, -0.071, 20.529], [4.151, 1.038, 24.422], [2.402, 3.807, 22.664], [9.401, 1.085, 22.471], [5.902, 7.583, 24.051], [9.4, 7.583, 24.051], [9.92, 5.787, 17.404], [4.217, 5.133, 15.471], [3.728, 7.536, 17.244], [5.874, 5.215, 18.853], [3.218, 3.25, 17.616], [2.569, 8.66, 15.812], [7.799, 1.981, 14.791], [3.2, 0.772, 18.61], [-0.064, 6.973, 18.302], [7.927, 7.583, 19.942], [9.476, 8.25, 14.582], [6.339, 7.123, 14.173], [1.978, 4.235, 15.254], [2.407, 1.631, 15.908], [9.931, 0.704, 13.75], [1.076, 2.908, 16.483], [7.776, 0.705, 17.067], [7.252, 1.848, 16.267], [9.124, 6.1, 16.214], [10.474, 9.389, 13.519], [3.3, 4.503, 13.85], [1.462, 9.705, 14.727], [4.255, 5.919, 13.008], [2.634, 8.28, 19.765], [3.961, 1.409, 16.965], [5.677, 1.856, 16.126], [10.23, 2.77, 15.23], [7.623, 8.123, 15.224]]}, "run_times": ["melt and quench of 2 cells with the learned potential PET-MAD, 64 runs (172 atoms): 3,131 to 8,071 s each on 4 vCPUs (AMD EPYC).", "r²SCAN relaxation, 128 runs (172 atoms): 114 to 1,486 s each on 16 vCPUs (AMD EPYC, Intel Xeon).", "HSE06 single point, 4 runs (172 atoms): 612 to 1,026 s each on 16 vCPUs (AMD EPYC, Intel Xeon)."]}